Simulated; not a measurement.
{"formula": "BaHo2O4", "space_group": "Pnma", "property": "electronic permittivity and Born charges", "method": {"name": "HSE06 perturbation theory, with the ions held, on the structure from r²SCAN", "program": "our DFT code", "known_error": "In our tests of HSE06 on 19 crystals without moments, the electronic permittivity was typically 2% from the measured one, and at worst 35% too low, but no tested crystal had 4f in the core."}, "notes": ["The indices and the reflectance, at normal incidence, hold well below the gap and above the vibrations, and the polarisability is by Clausius and Mossotti's relation. A single permittivity is a mean over directions, and the single index and the reflectance follow from the mean electronic permittivity. The principal indices are listed lowest first, and the birefringence is their spread.", "Tensors have x along a and y in the plane of a and b, and a Born tensor is that of the atom at its site's listed position, with a row for each direction of the field. An element's sites are numbered in the structure's order.", "The structure's stability wasn't tested in HSE06.", "The remaining notes are on the crystal's structure and ground state.", "Ho is calculated as trivalent, with its 4f electrons held in the core, so their moment and levels are left out. Its PAW file is pslibrary's, regenerated with an added f projector that was set by agreement with VASP.", "The gap in r²SCAN is usually too narrow, but the 4f levels that are left out, above all Pr's and Tb's, can really lie inside a wide gap, and make the real one narrower still."], "caution": "Some of these results are doubtful; see the notes after them.", "structure": {"cell": {"a": 10.371, "b": 3.432, "c": 12.053}, "sites": [["Ba", "4c", 0.2469, 0.25, 0.1492], ["Ho", "4c", 0.0736, 0.25, 0.3891], ["Ho", "4c", 0.0779, 0.25, 0.8913], ["O", "4c", 0.0701, 0.25, 0.5742], ["O", "4c", 0.2905, 0.25, 0.8423], ["O", "4c", 0.385, 0.25, 0.518], ["O", "4c", 0.4813, 0.25, 0.2828]], "relaxed_in": "r²SCAN", "starting_structure": "a calculated one from the Materials Project"}, "values": {"electronic_permittivity": 3.83, "refractive_index": 1.96, "principal_refractive_indices": [1.948, 1.952, 1.975], "birefringence": 0.027, "reflectance_below_the_gap": 0.105, "electronic_polarisability_Å3_per_formula_unit": 12.4, "electronic_permittivity_tensor": [[3.8, 0, 0], [0, 3.9, 0], [0, 0, 3.81]], "born_charges_e": [{"site": "Ba", "mean": 2.67, "tensor": [[2.9, 0, 0.09], [0, 2.54, 0], [0.09, 0, 2.58]]}, {"site": "Ho1", "mean": 3.79, "tensor": [[3.49, 0, -0.13], [0, 3.96, 0], [-0.14, 0, 3.92]]}, {"site": "Ho2", "mean": 3.73, "tensor": [[3.56, 0, -0.21], [0, 4.09, 0], [-0.14, 0, 3.56]]}, {"site": "O1", "mean": -2.56, "tensor": [[-2.48, 0, -0.14], [0, -2.73, 0], [0.01, 0, -2.49]]}, {"site": "O2", "mean": -2.55, "tensor": [[-2.9, 0, -0.09], [0, -2.66, 0], [-0.08, 0, -2.08]]}, {"site": "O3", "mean": -2.55, "tensor": [[-2.39, 0, 0.11], [0, -2.72, 0], [0.12, 0, -2.53]]}, {"site": "O4", "mean": -2.54, "tensor": [[-2.17, 0, 0.27], [0, -2.48, 0], [0.39, 0, -2.96]]}]}, "ground_state": {"method": "r²SCAN", "program": "our DFT code", "energy_above_hull_meV_per_atom": 0, "magnetic_order_without_4f_moments": "none"}, "notes_on_the_results": {"notes": ["The field's k-mesh was a little too coarse. So HSE06's response is corrected by two thirds of the change that r²SCAN shows from that mesh to a converged one, since HSE06's electronic permittivity changed by about that share in our tests. Uncorrected, the mean electronic permittivity is 3.79.", "The remaining notes are on the crystal's structure and ground state.", "Learned potentials relaxed some other structures of this formula and put them higher, and DFT didn't calculate them, so one may still be lower."]}, "run_times": {"this_property": ["Our DFT code, HSE06 single point (28 atoms, 6 k-points): 78 s on 16 vCPUs (AMD EPYC).", "Our DFT code, HSE06 DFPT permittivity and Born charges with their ground state (28 atoms, 6 k-points): 13 min on 16 vCPUs (AMD EPYC).", "Our DFT code, r²SCAN DFPT permittivity and Born charges with their ground state, 2 runs (28 atoms): 67 s (6 k-points) and 2.7 min (24 k-points, 24-point k-mesh for the field's response in a reduced basis) on 16 vCPUs (AMD EPYC).", "Together these used 4.8 vCPU-hours."]}}